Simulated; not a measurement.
{"formula": "MgCr2O4", "space_group": "Fd-3m", "property": "relaxed structure and ground state", "method": {"name": "r²SCANh", "program": "dft", "in_general": "The crystal is relaxed with density functional theory in a plane-wave PAW code, using r²SCANh, a hybrid of r²SCAN with a tenth of exact exchange, with spin. DFT starts from a learned potential's guess (PET-MAD or PET-OMat) where that lies near the starting structure, and from the starting structure too where the guess goes far. A few collinear magnetic orders are tried wherever a moment survives, and the relaxation keeps the starting symmetry unless such an order lowers it. All this is at 0 K, for perfectly ordered crystals, without zero-point energy, spin–orbit coupling, a Hubbard U or long-range dispersion forces. Here r²SCAN relaxes each crystal first and searches its magnetic orders. r²SCANh then relaxes it again on a coarser k-mesh, and its energy is corrected to the usual mesh by the change that r²SCAN shows between the two. That leaves an error of about 2 meV per atom in an insulator, and up to 20 in a metal. Where both functionals give a crystal no moments and a gap of over 0.15 eV, and r²SCAN shows that the coarser mesh displaces its structure, that is corrected in the same way."}, "structure": {"origin_choice": 2, "cell": {"a": 8.317}, "sites": [["Mg", "8a", 0.125, 0.125, 0.125], ["Cr", "16d", 0.5, 0.5, 0.5], ["O", "32e", 0.2611, 0.2611, 0.2611]], "relaxed_in": "r²SCANh", "starting_structure": "a measured one from the Crystallography Open Database", "before_relaxation": {"space_group": "Fd-3m", "origin_choice": 2, "cell": {"a": 8.327}, "sites": [["Mg", "8a", 0.125, 0.125, 0.125], ["Cr", "16d", 0.5, 0.5, 0.5], ["O", "32e", 0.2589, 0.2589, 0.2589]]}}, "values": {"volume_Å3_per_atom": 10.27, "density_g_per_cm3": 4.44, "formation_energy_eV_per_atom": -2.709, "band_gap_eV": 4.2, "least_direct_gap_eV": 4.2, "magnetic_order": "antiferromagnetic", "net_spin_moment_μB_per_formula_unit": 0.0, "largest_atomic_spin_moment_μB": 2.44}, "measured": ["Measured at an unlisted temperature: a = 8.329 Å (Tarantino et al., IUCrJ, 2016; COD 1543900). The relaxed volume is 0.4% smaller. In the measured cell, the relaxed fractional coordinates put every atom within 0.01 Å of its measured place.", "The calculation began from the structure of COD 1533115 (Ehrenberg et al., Powder Diffraction 17, 230, 2002)."], "notes_on_the_results": {"notes": ["Relaxed MgCr₂O₄: space group Fd-3m, 14 atoms in the primitive cell, 10.27 Å³ per atom, 4.44 g/cm³", "Neighbours: Mg has 4 O at 1.96 Å [MgO₄ tetrahedron]. Cr has 6 O at 1.99 Å [CrO₆ octahedron, angles 85 to 95°]. O has 1 Mg at 1.96 Å and 3 Cr at 1.99 Å. The shortest Cr–Cr distance is 2.94 Å, Mg–Cr 3.45 Å and Mg–Mg 3.60 Å.", "Formation energy: −2.709 eV per atom, from hcp Mg (space group P6_3/mmc), antiferromagnetic bcc Cr (space group Im-3m) and O₂ molecules.", "Magnetism: antiferromagnetic, with no net moment. Spins are opposed in 2/3 of the Cr–Cr pairs at 2.94 Å. The spins form (210) layers 0.9 Å apart, two up and two down. The moments within atomic spheres, whose radii are about 0.4 of each atom's shortest bond and so grow with it, are Cr ±2.44 μB. r²SCAN searched the magnetic orders from six collinear starts, and its best with opposed spins was then relaxed in r²SCANh, as were parallel spins. In r²SCANh it lies 29 meV per Cr below them. In r²SCAN itself, the best order with opposed spins lies 38 meV per Cr below parallel spins.", "This order strains the crystal by up to 0.3% and shifts atoms by up to 0.01 Å, which is averaged out in the structure above.", "r²SCAN had relaxed the crystal to 10.33 Å³ per atom.", "Band gap (r²SCANh): 4.20 eV, direct. That is in the zone of the magnetic cell, which is twice as large as the crystal's primitive cell and folds its bands. On this structure r²SCAN's gap is 2.79 eV, and direct."]}, "run_times": {"this_calculation": ["The learned potential PET-OMat, first guess at the structure, which DFT may not use (14 atoms): 10 s on 4 vCPUs (Intel Xeon).", "r²SCAN single point, 11 runs: from 3 s (14 atoms, 4×4×4 k-mesh, light settings) to 10 s (28 atoms, 32 k-points, spin-polarised) on 4 vCPUs (AMD EPYC), summing to 63 s.", "r²SCAN single point, 2 runs (28 atoms, 150 k-points, spin-polarised): 10 to 20 s each on 16 vCPUs (AMD EPYC).", "r²SCAN relaxation (14 atoms, 4×4×4 k-mesh, spin-polarised, 5 steps): 9 s on 4 vCPUs (AMD EPYC).", "r²SCAN relaxation (28 atoms, 36 k-points, spin-polarised, 5 steps): 12 s on 16 vCPUs (AMD EPYC).", "r²SCANh single point, 3 runs (spin-polarised): from 23 s to 83 s (both of those: 28 atoms, 32 k-points) on 16 vCPUs, summing to 2.4 min.", "PBEsol+U single point, 2 runs (spin-polarised): 3 s (14 atoms, 16 k-points) and 6 s (28 atoms, 8 k-points) on 4 vCPUs (AMD EPYC).", "r²SCANh single point, 2 runs (spin-polarised): 45 s (14 atoms, 4×4×4 k-mesh) and 2.1 min (28 atoms, 32 k-points) on 16 vCPUs.", "r²SCANh relaxation, 2 runs (spin-polarised, 5 steps): 59 s (14 atoms, 4×4×4 k-mesh) and 1.7 min (28 atoms, 32 k-points) on 16 vCPUs (AMD EPYC).", "r²SCAN single point with band energies, 3 runs (28 atoms, 150 k-points, spin-polarised): from 21 s (bands at 65 k-points) to 28 s (bands at 19 k-points) on 16 vCPUs (AMD EPYC), summing to 71 s.", "Together these used 2.7 vCPU-hours."]}}